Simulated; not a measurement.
{"formula": "V6O13", "space_group": "C2/m", "property": "relaxed structure and ground state", "method": {"name": "r²SCAN", "program": "dft", "in_general": "The crystal is relaxed with density functional theory in a plane-wave PAW code, using r²SCAN, a meta-GGA functional, with spin. DFT starts from a learned potential's guess (PET-MAD or PET-OMat) where that lies near the starting structure, and from the starting structure too where the guess goes far. A few collinear magnetic orders are tried wherever a moment survives, and the relaxation keeps the starting symmetry unless such an order lowers it. All this is at 0 K, for perfectly ordered crystals, without zero-point energy, spin–orbit coupling, a Hubbard U or long-range dispersion forces.", "caveats": ["The ground state's runs didn't search the filling of the open d or f shell, so a state of lower energy, perhaps with a gap, may have been missed."]}, "caution": "Some of these results are doubtful; see the notes after them.", "structure": {"cell": {"a": 11.866, "b": 3.656, "c": 10.131, "beta": 100.76}, "sites": [["V", "4i", 0.0878, 0, 0.6381], ["V", "4i", 0.1471, 0, -0.0005], ["V", "4i", 0.2103, 0, 0.3628], ["O", "2a", 0, 0, 0], ["O", "4i", 0.0628, 0, 0.4075], ["O", "4i", 0.1136, 0, 0.8037], ["O", "4i", 0.1767, 0, 0.1982], ["O", "4i", 0.2513, 0, 0.5937], ["O", "4i", 0.32, 0, 0.999], ["O", "4i", 0.3793, 0, 0.3856]], "relaxed_in": "r²SCAN", "starting_structure": "a measured one from the Crystallography Open Database", "before_relaxation": {"space_group": "C2/m", "cell": {"a": 11.922, "b": 3.68, "c": 10.138, "beta": 100.87}, "sites": [["V", "4i", 0.0874, 0, 0.6369], ["V", "4i", 0.1482, 0, 0.0004], ["V", "4i", 0.2132, 0, 0.3651], ["O", "2a", 0, 0, 0], ["O", "4i", 0.0626, 0, 0.4086], ["O", "4i", 0.114, 0, 0.8031], ["O", "4i", 0.1782, 0, 0.2006], ["O", "4i", 0.251, 0, 0.5923], ["O", "4i", 0.3212, 0, 0.9948], ["O", "4i", 0.3819, 0, 0.3878]]}}, "values": {"volume_Å3_per_atom": 11.36, "density_g_per_cm3": 3.95, "formation_energy_eV_per_atom": -2.591, "cohesive_energy_eV_per_atom": 6.01, "band_gap_eV": 0.0, "magnetic_order": "ferromagnetic", "net_spin_moment_μB_per_formula_unit": 4.0, "largest_atomic_spin_moment_μB": 0.75}, "measured": ["Measured at an unlisted temperature: a = 11.922 Å, b = 3.680 Å, c = 10.138 Å and β = 100.87° (Dernier, Materials Research Bulletin 9, 955, 1974; COD 1542187). The relaxed volume is 1.1% smaller. In the measured cell, the relaxed fractional coordinates put every atom within 0.05 Å of its measured place."], "notes_on_the_results": {"notes": ["Relaxed V₆O₁₃: space group C2/m, 19 atoms in the primitive cell, 11.36 Å³ per atom, 3.95 g/cm³", "Neighbours: V1 has 6 O at 1.65 to 2.30 Å [VO₆ octahedron, uneven bonds, angles 74 to 105°]. V2 has 6 O at 1.75 to 2.05 Å [VO₆ octahedron, uneven bonds, angles 78 to 102°]. V3 has 6 O (1 at 1.64, 4 at 1.89 to 1.98 and 1 at 2.30 Å) [VO₆ octahedron, uneven bonds, angles 77 to 104°]. O1 has 2 V at 1.75 Å (180° apart). O2 has 3 V (1 at 1.76, 1 at 1.89 and 1 at 2.30 Å, the nearest two 151° apart). O3 and O4 have 2 V (1 at 1.64 to 1.65 and 1 at 1.95 to 1.98 Å) (176 to 179° apart). O5 has 4 V (2 at 1.92, 1 at 2.07 and 1 at 2.30 Å). O6 and O7 have 3 V at 1.87 to 2.05 Å. The shortest V–V distance is 3.02 Å.", "Formation energy: −2.591 eV per atom, from bcc V (space group Im-3m) and O₂ molecules.", "Magnetism: undecided, since the lowest states are too close to rank with confidence. One has opposed spins and no net moment, and the results here are for another, which is ferromagnetic, with a net moment of 4.00 μB per formula unit (μ₀M = 0.216 T). The pairs that O bridges at over 140° are V–O–V at 3.49 to 3.66 Å (145 to 180°). The moments within atomic spheres, whose radii are about 0.4 of each atom's shortest bond and so grow with it, are V1 0.35, V2 0.75, V3 0.56, O1 −0.14, O2 −0.08, O3 −0.06, O4 −0.08, O6 −0.07 μB.", "This is the lowest state found from 36 collinear starts. On the structure relaxed from parallel spins, rougher runs with fewer k-points give the states these energies in meV per magnetic atom, by the share of pairs that are opposed: parallel, 0; none of V1–V3 at 3.02 Å, all of V1–V1 at 3.16 Å, none of V1–V2 at 3.60 Å and none of V2–V3 at 3.62 Å, +0.9; all of V1–V3 at 3.02 Å, none of V1–V1 at 3.16 Å, none of V1–V2 at 3.60 Å and none of V2–V3 at 3.62 Å, +12.6. With the full k-points, and relaxed only where that promised a gain, the best other state lies 1.4 meV per magnetic atom higher. The list leaves out further states, from +13.2 up. The atoms that count as magnetic here are 2/3 of the V.", "Band gap (r²SCAN): none, as the valence and conduction bands overlap, by at least 0.64 eV. The density of states at the Fermi level, averaged over about 0.1 eV, is 0.23 per eV per atom. Its spin polarisation is 100%, in favour of the majority spin. It is a half-metal: the minority spin has a gap of 2.58 eV, with the Fermi level 2.11 eV above the gap's lower edge."]}, "run_times": {"this_calculation": ["r²SCAN single point, 31 runs: from 11 s to 1.9 min (both of those: 19 atoms, 96 k-points, spin-polarised, light settings) on 4 vCPUs, summing to 26 min.", "r²SCAN single point, 4 runs (spin-polarised): from 10 s (38 atoms, 48 k-points, light settings) to 81 s (76 atoms, 24 k-points, light settings) on 16 vCPUs, summing to 2.4 min.", "r²SCAN single point, 2 runs (spin-polarised): 3 s (38 atoms, 48 k-points, light settings) and 4 s (19 atoms, 432 k-points) on one H100 GPU.", "r²SCAN relaxation (19 atoms, 180 k-points, spin-polarised, 7 steps): 20 s on 16 vCPUs (AMD EPYC).", "r²SCAN relaxation, 2 runs (19 atoms, 200 k-points, spin-polarised): 4 s (5 steps) and 5 s (6 steps) on one H100 GPU.", "r²SCAN single point, 4 runs (spin-polarised, light settings): from 29 s to 2.6 min (both of those: 19 atoms, 96 k-points) on 4 vCPUs, summing to 6.3 min.", "r²SCAN single point with band energies (19 atoms, 432 k-points, bands at 283 k-points, spin-polarised): 32 s on 16 vCPUs (AMD EPYC).", "r²SCAN single point with band energies (19 atoms, 432 k-points, bands at 19 k-points, spin-polarised): 64 s on 4 vCPUs (AMD EPYC 9R45).", "r²SCAN single point with band energies (19 atoms, 432 k-points, bands at 32 k-points, spin-polarised): 4 s on one H100 GPU.", "Together these used 3.1 vCPU-hours and 19 s of an H100."]}}